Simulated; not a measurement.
{"formula": "CaAg7F12", "space_group": "Immm", "property": "relaxed structure and formation energy", "method": {"name": "r²SCAN", "program": "dft", "known_error": "On oxides and halides in our tests, it missed measured formation enthalpies by 0.07 eV per atom and volumes by 1% on average. Its competing phases and elements may have used any of our builds. Put on one zero, their energies agreed within 0.13 meV per atom in nine of ten, but about one magnetic run in fifty ended in another state."}, "notes": ["A learned potential took the relaxation's first steps, and DFT finished it. No distortion of lower symmetry was looked for, except any that an order of spins or orbitals brings, so the crystal may be unstable against one.", "The hull is built from a list of measured and predicted phases of these elements, in the same method. Most of those were relaxed by a learned potential and then loosely by DFT, which in a few left the potential's cell as it was.", "In our tests the cohesive energies of 22 transition metals missed by 0.4 eV per atom on average, and a compound carries its elements' errors in proportion.", "The states at the Fermi level are averaged over about 0.1 eV.", "A label such as Ag1 counts that element's sites, in the structure's order.", "The formation energy is relative to fcc Ag, fcc Ca and F₂ molecules.", "Our list of phases has no other structure of this formula, so none was compared.", "Without a U, r²SCAN can turn an insulating oxide or halide with moments into a metal.", "r²SCAN can give a metal moments that are too large, or that the real one lacks, and can choose the wrong order."], "structure": {"cell": {"a": 7.724, "b": 8.01, "c": 9.863}, "sites": [["Ag", "2a", 0, 0, 0], ["Ag", "2b", 0, 0.5, 0.5], ["Ag", "2c", 0.5, 0.5, 0], ["Ag", "8k", 0.25, 0.25, 0.25], ["Ca", "2d", 0.5, 0, 0.5], ["F", "8l", 0, 0.3013, 0.162], ["F", "8m", 0.2518, 0, 0.1516], ["F", "8n", 0.2927, 0.3348, 0]], "relaxed_in": "r²SCAN", "before_relaxation": {"source": "a calculated one from the Alexandria database", "space_group": "Im-3", "cell": {"a": 8.54}, "sites": [["Ag", "6b", 0, 0.5, 0.5], ["Ag", "8c", 0.25, 0.25, 0.25], ["Ca", "2a", 0, 0, 0], ["F", "24g", 0, 0.1644, 0.2763]]}}, "values": {"formation_energy_eV_per_atom": -1.645, "energy_above_hull_meV_per_atom": 63, "cohesive_energy_eV_per_atom": 3.28, "band_gap_eV": 0.0, "states_at_fermi_level_per_eV_per_atom": 0.19, "unenhanced_sommerfeld_coefficient_mJ_per_K2_per_mol_of_atoms": 0.44, "density_g_per_cm3": 5.57, "volume_Å3_per_atom": 15.26, "magnetic_order": "ferromagnetic", "kind_of_order_is_decided_in_this_method": true, "net_moment_μB_per_formula_unit": 0.98, "dimensions_of_bonding": 3, "is_polar": false, "nearest_neighbours_Å": {"Ag–F": 2.08, "Ca–F": 2.26}, "neighbours": {"Ag1": "8 F (4 at 2.45 and 4 at 2.89 Å) [AgF₈ cube]", "Ag2": "4 F at 2.43 Å [AgF₄ square, angles 76 to 104°]", "Ag3": "4 F at 2.08 Å [AgF₄ square, angles 79 to 101°]", "Ag4": "6 F (2 at 2.16, 2 at 2.23 and 2 at 2.58 Å)", "Ca": "8 F (4 at 2.26 and 4 at 2.62 Å)", "F1": "3 Ag (2 at 2.16 and 1 at 2.89 Å) and 1 Ca at 2.26 Å", "F2": "4 Ag (2 at 2.23, 1 at 2.43 and 1 at 2.45 Å)", "F3": "3 Ag (1 at 2.08 and 2 at 2.58 Å) and 1 Ca at 2.62 Å"}, "shortest_distances_of_other_pairs_Å": {"Ag–Ag": 3.72, "Ag–Ca": 3.72}, "lowest_mixture_of_other_formulas": [{"formula": "Ag3F4", "space_group": "I-42d", "share_of_atoms": 0.7, "formation_energy_eV_per_atom": -1.241, "structure_is_by_analogy": true}, {"formula": "CaAgF4", "space_group": "I4/mcm", "share_of_atoms": 0.3, "formation_energy_eV_per_atom": -2.798, "structure_is_by_analogy": true}], "energy_above_that_mixture_meV_per_atom": 63}, "notes_on_the_results": {"notes": ["The crystal's relaxation began in space group Im-3 with 20 atoms in the primitive cell, and didn't keep that symmetry.", "Through its 4 to 8 F, each Ag shares edges with 0 to 10 Ag and 0 to 2 Ca, and corners with 0 to 10 Ag. Through its 8 F, Ca shares edges with 12 Ag.", "Its Fermi level lies about 0.5 eV below a gap of about 1.1 eV, with 6 holes between them for every 40 atoms."]}, "run_times": {"relaxation_and_ground_state": ["The learned potential PET-MAD, first guess at the structure, which DFT may not use (20 atoms): 9 s on 4 vCPUs (AMD EPYC).", "r²SCAN single point, 9 runs (20 atoms): from 6 s (4×4×4 k-mesh, light settings) to 21 s (4×4×4 k-mesh, spin-polarised, light settings) on 4 vCPUs (Intel Xeon), summing to 2.0 min.", "r²SCAN single point, 14 runs (spin-polarised): from 9 s (40 atoms, 32 k-points, light settings) to 3.7 min (40 atoms, 256 k-points) on 16 vCPUs, summing to 9.2 min.", "r²SCAN relaxation, 4 runs (spin-polarised): from 10 s (20 atoms, 5×5×5 k-mesh, 4 steps) to 15 min (40 atoms, 256 k-points, 21 steps) on 16 vCPUs, summing to 25 min.", "r²SCAN single point with band energies (40 atoms, 256 k-points, bands at 95 k-points, spin-polarised): 3.2 min on 16 vCPUs (Intel Xeon).", "Together these used 10 vCPU-hours."]}}